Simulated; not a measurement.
{"formula": "BaVO2(SeO3)F", "space_group": "Pbca", "property": "surface energy and band edges", "of": {"face": "(1 0 0)", "termination": "O, with V at 0.30 Å beneath it as cut"}, "method": {"name": "r²SCAN on a slab, with HSE06 for the band edges that are marked so", "program": "dft", "known_error": "In our tests on ten faces, ionisation energies were on average 0.4 eV off in HSE06 and 0.8 in r²SCAN, and up to 1.1 and 1.7 too low (MgO), and seven faces' affinities 0.3 and 0.4 eV off on average, and up to 0.9 and 1.2; the surface energy is untested."}, "notes": ["The cut breaks 6.0 Ba–O (2.76 to 3.10 Å), 6.0 V–O (1.96 to 2.28 Å) and 3.0 Ba–F (2.63 Å) bonds per nm², for the two new faces together.", "The slab is bare and stoichiometric. A learned potential (PET-OMat) chose its cut and starting positions, from which r²SCAN relaxed it, with its middle held. A reconstruction may have been missed.", "The remaining notes are on the crystal's structure and ground state.", "In our tests on thirteen oxides of pentavalent V, the gap in r²SCAN was from 13% narrower than the measured one to 30% wider, and more often wider."], "caution": "Some of these results are doubtful; see the notes after them.", "values": {"surface_energy_J_per_m2": 0.38, "ionisation_energy_eV": 7.23, "electron_affinity_eV": 3.89, "ionisation_energy_hse06_eV": 7.99, "electron_affinity_hse06_eV": 3.42, "gap_at_face_eV": 3.34, "tensile_surface_stress_averaged_over_directions_N_per_m": 0.2, "outer_atoms_move_out_from_slab_middle_A": {"O": 0.03}}, "structure": {"cell": {"a": 8.394, "b": 13.133, "c": 10.134}, "sites": [["Ba", "8c", 0.1344, 0.187, 0.2324], ["V", "8c", 0.074, 0.5961, 0.9482], ["Se", "8c", 0.1748, 0.5805, 0.544], ["O", "8c", 0.0385, 0.0152, 0.3764], ["O", "8c", 0.129, 0.6026, 0.3878], ["O", "8c", 0.1451, 0.1467, 0.559], ["O", "8c", 0.1484, 0.6694, 0.8339], ["O", "8c", 0.2365, 0.046, 0.042], ["F", "8c", 0.0938, 0.7028, 0.0914]], "relaxed_in": "r²SCAN", "starting_structure": "a measured one from the Crystallography Open Database", "slab": {"atoms": 216, "thickness_A": 25.2, "surface_cell": {"a": 10.13, "b": 13.13, "gamma": 90.0}}}, "ground_state": {"method": "r²SCAN", "program": "dft", "energy_above_hull_meV_per_atom": 0, "magnetic_order": "none"}, "notes_on_the_results": {"notes": ["Relaxing moves F atoms by up to 1.9 Å, so the values are of a face that has rearranged, and may no longer end as it was cut.", "Another cut of this face gives 0.43 J/m²."]}, "run_times": {"this_property": ["The learned potential PET-OMat, first guess at the structure, which DFT may not use (72 atoms): 10 s on 4 vCPUs (Intel Xeon).", "The learned potential PET-OMat, screening and relaxations of candidate slabs, 6 runs: from 7 s (at most 128 atoms) to 17 min (at most 200 atoms, 8 faces) on 16 vCPUs (AMD EPYC), summing to 30 min.", "r²SCAN relaxation in a fixed cell, 7 runs (cell with vacuum): from 51 s (72 atoms, 4 k-points, 8 steps) to 5.7 min (216 atoms, 4 k-points, 7 steps) on 16 vCPUs (Intel Xeon), summing to 23 min.", "r²SCAN single point, 13 runs: from 21 s (72 atoms, 18 k-points) to 4.2 min (216 atoms, 4 k-points, cell with vacuum) on 16 vCPUs (Intel Xeon), summing to 19 min.", "r²SCAN single point with band energies, 4 runs: from 22 s (72 atoms, 8 k-points, bands at 1 k-point) to 12 min (216 atoms, 4 k-points, bands at 12 k-points, cell with vacuum) on 16 vCPUs (Intel Xeon), summing to 25 min.", "HSE06 single point with band energies (72 atoms, 4 k-points, bands at 2 k-points): 86 s on 32 vCPUs (Intel Xeon).", "HSE06 single point, 3 runs (cell with vacuum): from 3.8 min (72 atoms, 4 k-points) to 6.0 min (144 atoms, 2 k-points) on 16 vCPUs (Intel Xeon), summing to 15 min.", "Together these used 31 vCPU-hours.", "These runs were for 4 cuts of its faces together."]}}